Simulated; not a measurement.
{"formula": "Na2ReF6", "space_group": "P4_2/mnm", "property": "electric field gradients and quadrupole couplings", "method": {"name": "r²SCAN", "program": "dft", "known_error": "In our tests on 74 crystals, none a known magnet or with a U, 83 quadrupole couplings lay typically 10% from the measured ones, but small ones can be far off, and in four salts with nearly degenerate d orbitals Fe's Mössbauer splittings were mostly 1.6 to 3 times too large."}, "notes": ["The gradients are for atoms at rest. Vzz is the tensor's principal value of largest size. A coupling is the size of eQVzz/h, for the isotope's tabulated quadrupole moment Q (Stone, IAEA, INDC(NDS)-0833, 2021). A site's number counts its element's sites in the structure's order. The gradients are calculated with harder PAW data than usual, which can change the gradients at elements other than Re by about a tenth.", "Spin–orbit coupling is left out, which can move the gradients at and beside Re. In our tests it moved some heavy elements' by next to nothing, and Bi's in Bi₂Se₃ by over half.", "The gradients are those of the magnetic state, whose order, uneven filling of the orbitals or slight distortion can give a site a gradient or an asymmetry that the structure's symmetry forbids. Where it makes a site's atoms differ, the largest is given. An NQR line leaves out the hyperfine field of that order, which would split it.", "The remaining notes are on the crystal's structure and ground state.", "With spin–orbit coupling a gap in r²SCAN is usually too narrow, so it needn't be nearer the real one than the gap without.", "The magnetic orders were compared without spin–orbit coupling, which is strong on Re, and can change which is lowest.", "r²SCAN can choose the wrong magnetic order, or give one to a crystal that really has none."], "caution": "The crystal's structure or ground state is in some doubt; see the notes after the results.", "structure": {"cell": {"a": 5.007, "c": 10.098}, "sites": [["Na", "4e", 0, 0, 0.3359], ["Re", "2a", 0, 0, 0], ["F", "4f", 0.2773, 0.2773, 0], ["F", "8j", 0.316, 0.316, 0.3545]], "relaxed_in": "r²SCAN", "starting_structure": "a calculated one from the Open Quantum Materials Database"}, "values": {"sites": {"Na": {"Vzz_1e21_V_per_m2": 0.49, "asymmetry": 0.7, "isotope": "23Na", "quadrupole_coupling_size_MHz": 1.24, "highest_NQR_line_MHz": 0.669}, "Re": {"Vzz_1e21_V_per_m2": 7.25, "asymmetry": 0.47, "Vzz_axis": "at right angles to c", "isotope": "187Re", "quadrupole_coupling_size_MHz": 340, "highest_NQR_line_MHz": 98.1}, "F1": {"Vzz_1e21_V_per_m2": 11.1, "asymmetry": 0.13}, "F2": {"Vzz_1e21_V_per_m2": 10.8, "asymmetry": 0.14}}}, "ground_state": {"method": "r²SCAN", "program": "dft", "energy_above_hull_meV_per_atom": 0, "magnetic_order": "ferromagnetic", "kind_of_order_is_decided_in_this_method": false}, "notes_on_the_results": {"notes": ["By Löwdin's projections, Re's d orbitals hold 4.66 electrons, and dxy + dx²−y² − (dxz + dyz)/2 − dz² is −0.05, with z along the axis of Vzz. These counts move charge from anions to cations, so they compare only between sites with like neighbours, and to about 0.03 electron. A positive imbalance makes Vzz more positive, but uneven p orbitals, which aren't counted, often outweigh it.", "The remaining notes are on the crystal's structure and ground state.", "The magnetic order is undecided, since the lowest states are too close to rank with confidence.", "Without a U, the gap in r²SCAN of a compound with moments on an open d shell can be several times too narrow."]}, "run_times": {"this_property": ["r²SCAN single point with electric field gradients (18 atoms, 144 k-points, spin-polarised, 800 eV cutoff): 1.8 min on 4 vCPUs (Intel Xeon).", "r²SCAN single point (18 atoms, 144 k-points, spin-polarised): 58 s on 4 vCPUs (Intel Xeon).", "Together these used 11 vCPU-minutes."]}}